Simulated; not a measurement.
{"formula": "ThPtSi", "space_group": "I4_1md", "property": "orbital make-up of the electronic states", "method": {"name": "r²SCAN, with Löwdin's projections of the states", "program": "our DFT code", "known_error": "In our tests on 61 crystals, our DFT code and VASP agreed within 0.05 eV on a centre and 1 point on a share nine times in ten, but another choice of orbitals often changes a share by 10 to 60% of itself, and typically moves a centre by 0.1 eV, or by 0.3 for an early metal's d and 0.7 for a metal's p."}, "notes": ["Our DFT code projects the states on free atoms' orbitals, made orthogonal by Löwdin's method, and our own script averages over energy, so counts and shares are approximate.", "A shell's centre is the mean energy of the middle 80% of its filled states, over all its element's atoms, and its marks are the means around their 10% and 90% points. Its count includes its share of the bonds, so a formally empty shell has one too.", "Energies are from the Fermi level, and states are counted down to −12 eV, or −17 for Th 6d and Si 3p. A shell may have gaps between its marks, so its centre is a mean and needn't be a level. Weight in a distant band can pull a mark far out, and the centre too.", "Densities of states are of both spins, and are converged to about 5%, except beside narrow peaks and in dips. Those at the Fermi level are averaged over about 0.1 eV, so beside a steep edge they take in its tail.", "The rest of the states lies in shells that aren't named, such as most elements' outer s, or in no orbital, as between the atoms. Most metals' empty p shells aren't projected on, so their neighbours' counts and shares take in part of that weight.", "The d shell of Th is wide enough to take in part of the neighbours' states, so its weight in the filled states and at the Fermi level can be too high.", "The f shell of Th is empty in the free atom, so its count is mixed in from other states, and its weight in the filled states and at the Fermi level depends much on the projection.", "These states are calculated without spin–orbit coupling, which would split Pt 5d, Th 5f and Th 6d."], "structure": {"cell": {"a": 4.172, "c": 14.723}, "sites": [["Th", "4a", 0, 0, 0], ["Pt", "4a", 0, 0, 0.414], ["Si", "4a", 0, 0, 0.5808]], "relaxed_in": "r²SCAN", "starting_structure": "a calculated one from the Materials Project"}, "values": {"filled_shells": {"Th 6d": {"electrons_per_atom": 2.7, "centre_eV": -2.72, "lower_mark_eV": -7.2, "upper_mark_eV": -0.2}, "Th 5f": {"electrons_per_atom": 0.5, "centre_eV": -1.98, "lower_mark_eV": -5.1, "upper_mark_eV": -0.2}, "Pt 5d": {"electrons_per_atom": 8.8, "centre_eV": -4.08, "lower_mark_eV": -5.5, "upper_mark_eV": -2.3}, "Si 3p": {"electrons_per_atom": 2.9, "centre_eV": -2.95, "lower_mark_eV": -5.7, "upper_mark_eV": -0.5}}, "states_at_the_fermi_level_per_eV_per_atom": 0.71, "mean_states_per_eV_per_atom_in_ranges_from_the_fermi_level": {"−1.5 to 0 eV": 0.72, "−0.3 to 0 eV": 0.83, "0 to 0.3 eV": 0.51, "0 to 1.5 eV": 0.46}, "shares_at_the_fermi_level_percent": {"Th 6d": 47, "Si 3p": 19, "Th 5f": 12, "Pt 5d": 11, "the rest": 11}, "states_at_the_fermi_level_per_eV_per_atom_of_its_element": {"Th 6d": 0.99, "Th 5f": 0.26, "Pt 5d": 0.24, "Si 3p": 0.4}}, "ground_state": {"method": "r²SCAN", "program": "our DFT code", "energy_above_hull_meV_per_atom": 0, "magnetic_order": "none"}, "notes_on_the_results": {"notes": ["Within 1.5 eV of the Fermi level the density of states, per eV and atom and averaged over about 0.1 eV, is highest (0.93) at −1.20 eV. It stays above half of that from −1.83 to +1.03 eV, which reaches beyond those 1.5 eV. Within 1.5 eV of the Fermi level it is lowest (0.039) at +1.25 eV."]}, "run_times": {"this_property": ["Our DFT code, r²SCAN single point with density of states (6 atoms, 9×9×9 k-mesh, 16×16×16 k-mesh for the density of states): 14 s on 16 vCPUs (AMD EPYC)."]}}